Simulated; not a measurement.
{"formula": "Ba4Te3S", "space_group": "Pmmm", "property": "electric field gradients and quadrupole couplings", "method": {"name": "r²SCAN+rVV10", "program": "dft", "known_error": "In our tests on 74 crystals, 83 quadrupole couplings of various elements lay typically 10% from the measured ones, and within 25% four times in five, though small ones can be far off."}, "notes": ["The gradients are for atoms at rest. Vzz is the tensor's principal value of largest size. A coupling is the size of eQVzz/h, for the isotope's tabulated quadrupole moment Q (Stone, IAEA, INDC(NDS)-0833, 2021). A site's number counts its element's sites in the structure's order.", "Spin–orbit coupling is left out, which can move the gradients at and beside Te. In our tests it moved some heavy elements' by next to nothing, and Bi's in Bi₂Se₃ by over half.", "The remaining notes are on the crystal's structure and ground state.", "The gap in r²SCAN+rVV10 is typically 20 to 30% too narrow, by our tests.", "With spin–orbit coupling a gap in r²SCAN+rVV10 is usually too narrow, so it needn't be nearer the real one than the gap without."], "caution": "Some of these results are doubtful; see the notes after them.", "structure": {"cell": {"a": 4.831, "b": 6.895, "c": 9.742}, "sites": [["Ba", "1a", 0, 0, 0], ["Ba", "1c", 0, 0, 0.5], ["Ba", "2t", 0.5, 0.5, 0.2701], ["Te", "1e", 0, 0.5, 0], ["Te", "2s", 0.5, 0, 0.2527], ["S", "1g", 0, 0.5, 0.5]], "relaxed_in": "r²SCAN+rVV10", "starting_structure": "a calculated one from the Open Quantum Materials Database"}, "values": {"sites": {"Ba1": {"Vzz_1e21_V_per_m2": -1.61, "asymmetry": 0.45, "isotope": "137Ba", "quadrupole_coupling_size_MHz": 9.18, "highest_NQR_line_MHz": 4.74}, "Ba2": {"Vzz_1e21_V_per_m2": 5.58, "asymmetry": 0.01, "isotope": "137Ba", "quadrupole_coupling_size_MHz": 31.9, "highest_NQR_line_MHz": 15.9}, "Ba3": {"Vzz_1e21_V_per_m2": 0.94, "asymmetry": 0.96, "isotope": "137Ba", "quadrupole_coupling_size_MHz": 5.37, "highest_NQR_line_MHz": 3.07}, "Te1": {"Vzz_1e21_V_per_m2": 3.31, "asymmetry": 0.69}, "Te2": {"Vzz_1e21_V_per_m2": 0.71, "asymmetry": 0.92}, "S": {"Vzz_1e21_V_per_m2": 1.09, "asymmetry": 0.82, "Vzz_axis": "along b (towards a neighbouring Ba)", "isotope": "33S", "quadrupole_coupling_size_MHz": 1.83, "highest_NQR_line_MHz": 1.01}}}, "ground_state": {"method": "r²SCAN+rVV10", "program": "dft", "energy_above_hull_meV_per_atom": 41, "magnetic_order": "none"}, "notes_on_the_results": {"notes": ["By Löwdin's projections, S's p orbital along the axis of Vzz holds 1.63 electrons, and the two across it 1.63 each on average. These counts move charge from anions to cations, so they compare only between sites with like neighbours, and to about 0.03 electron. In our tests an imbalance of under 0.2 electron followed the gradient poorly.", "Where the asymmetry is near 1, Vzz's sign and axis say little.", "The remaining notes are on the crystal's structure and ground state.", "The crystal's relaxation began in space group Pmm2 with 8 atoms in the primitive cell, and ended within 0.03 Å of the higher symmetry of space group Pmmm.", "Another structure of this formula, one from Alexandria in space group P2/c, lies 9 meV per atom below the crystal."]}, "run_times": {"this_property": ["r²SCAN+rVV10 single point with electric field gradients (8 atoms, 120 k-points): 22 s on 4 vCPUs (AMD EPYC).", "r²SCAN+rVV10 single point (8 atoms, 120 k-points): 26 s on 4 vCPUs (AMD EPYC).", "Together these used 3.2 vCPU-minutes."]}}